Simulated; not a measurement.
{"formula": "LiTl3U2S6", "space_group": "C2/m", "property": "altermagnetism and spin splitting", "method": {"name": "r²SCAN+rVV10", "program": "dft", "known_error": "Its classing of a given order agreed with a second analysis for all 137 antiferromagnets in our tests, so it is as sure as the calculated order and structure."}, "notes": ["The values leave out spin–orbit coupling.", "The remaining notes are on the crystal's structure and ground state.", "A partly filled 5f shell has several states in r²SCAN, and a calculation can end in one that is up to 0.1 eV per atom above the lowest, with another gap and another ranking of the magnetic orders.", "The moments on uranium are the spins alone, without the orbital moment, which opposes the spin and is usually as large or larger. The real moments on uranium, and their order, may be quite different, or they may vanish.", "r²SCAN puts the filled 5f levels of uranium too high and the empty ones too low, which can close a gap.", "The ground state's two gaps alone don't show whether spin–orbit coupling has inverted the bands.", "r²SCAN+rVV10 can give a metal moments that are too large, or that the real one lacks, and can choose the wrong order."], "caution": "The crystal's structure or ground state is in some doubt; see the notes after the results.", "structure": {"cell": {"a": 6.895, "b": 11.962, "c": 7.759, "beta": 106.88}, "sites": [["Li", "2a", 0, 0, 0], ["Tl", "2d", 0, 0.5, 0.5], ["Tl", "4h", 0, 0.16, 0.5], ["U", "4g", 0, 0.3332, 0], ["S", "4i", 0.2788, 0, 0.8076], ["S", "8j", 0.2408, 0.1746, 0.2027]], "relaxed_in": "r²SCAN+rVV10", "starting_structure": "a calculated one from the Alexandria database"}, "values": {"is_altermagnet": false, "largest_spin_moment_within_a_sphere_μB": 1.91}, "ground_state": {"method": "r²SCAN+rVV10", "program": "dft", "energy_above_hull_meV_per_atom": 5, "magnetic_order": "antiferromagnetic", "kind_of_order_is_decided_in_this_method": false}, "notes_on_the_results": {"notes": ["In the calculated order, spins are parallel out to 6.90 Å, and opposed in all of the U–U pairs at 7.76 Å and in all at 7.78 Å. The real crystal's pattern can be another.", "It isn't an altermagnet, since a translation takes one spin's atoms to the other's, which makes the two spins' bands the same at every k-point. None of the orders that were searched is one.", "The remaining notes are on the crystal's structure and ground state.", "The magnetic order is undecided, since the lowest states are too close to rank with confidence.", "The ground state's bands, in r²SCAN+rVV10, touch or overlap only slightly, and that functional can close a real gap."]}}